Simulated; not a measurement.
{"material": "amorphous Al₀.₅Zr₀.₅O₁.₀₇N₀.₄₆ on GaN", "family": "amorphous insulators on GaN and silicon carbide", "design": {"channel": "GaN", "host": "Zr", "guest": "Al", "share": 0.5, "nitrogen": 0.3}, "what": "one periodic stack of amorphous Al₀.₅Zr₀.₅O₁.₀₇N₀.₄₆ and GaN(0001), with two interfaces", "formula": "Al24Ga120Zr24H18N144O57", "method": "Quenched from the melt with the learned potential PET-MAD, and partly relaxed in r²SCAN with the channel's inner planes held. The barriers use this stack's line-up, HSE06 edges for the channel, and dielectric-dependent PBE0 edges for the vibrating glass. The channel is two mirrored halves, whose backs are capped with hydrogen and face each other across a gap.", "check_against_measurements": {"summary": "Barriers for holes were compared with 18 photoemission values from three groups, mostly of simple oxides on GaN. A change of insulator within one group's values was 0.63 eV off, against 1.03 eV for predicting no change, but among the metal oxides alone it was hardly better than predicting no change. Barriers for electrons failed the same check (1.6 eV off, no better than no change), and oxynitrides, the interface's own dipole and the other properties are unchecked.", "properties": {"barrier for holes": {"bar": "missed, with an error in a change of 0.63 eV, where 0.5 was allowed and predicting no change gives 1.03", "least_change_taken_as_resolved": "0.65 eV"}}, "failed": {"barrier for electrons": "an error in a change of 1.63 eV, against a bar of 0.50 and 1.60 for predicting no change"}}, "known_limit": "Against 12 measured cases on GaN and SiC, ten of this method's conduction edges were within about 0.8 eV, as often high as low. MgO's was about 3 eV too low, and that of an oxide of Al and Ti 1.5 eV too high. So a change in the barrier for electrons between insulators was no better than predicting none.", "caveats": ["By our own rule, a cell is partly crystallised if its cations' strongest Bragg peak is over half a perfect crystal's. Glassy ones have 0.15 to 0.4 of it, and some lie between.", "The hybrid's gaps of these glasses can miss those of real films by about 2 eV either way. Silica's is 9.9 eV against a measured 8.9 (Afanas'ev and Stesmans, 2000), and MgO's barriers on GaN are 2.3 eV for holes and 0.1 for electrons, against a measured 1.2 and 2.8 (Supardan and colleagues, 2019)."], "against_photoemission": "This very pair wasn't compared. In the check's Al₂O₃ on GaN, the insulator's conduction edge over the channel's valence edge is 0.13 eV above the median of 3 series of measurements (whose values span 0.8 eV), and the barrier for holes is within 0.1 eV of the median of 2 series of measurements (whose values span 0.8 eV). In the check's Al₀.₆₄Ti₀.₃₆O₁.₆₈ on GaN, the insulator's conduction edge over the channel's valence edge is 1.55 eV above one group's measured value, and the barrier for holes is 0.66 eV above one group's measured value. In the check's ZrO₂ on GaN, the insulator's conduction edge over the channel's valence edge is 0.32 eV below one group's measured value, and the barrier for holes is 0.75 eV above one group's measured value. Nitrogen moves the valence edge, and this design may miss by another amount.", "quench_ps": 13.8, "partly_crystallised": false, "strongest_bragg_peak_of_the_cations": 0.202, "barriers_ev": {"electrons": 0.326, "holes": 0.916}, "r2scan_gap_at_one_k_point_ev": 2.014, "largest_force_left_ev_angstrom": 0.112, "structure_from_learned_potential": {"lattice_angstrom": [[9.567, 5.524, 0.0], [-9.567, 5.524, 0.0], [0.0, 0.0, 46.391]], "sites_fractional": [["Ga", 0.9977, 0.4955, 0.6036], ["Ga", 0.166, 0.8324, 0.6073], ["Ga", 0.9985, 0.9955, 0.6058], ["Ga", 0.1613, 0.33, 0.6043], ["Ga", 0.3334, 0.6657, 0.6033], ["Ga", 0.3263, 0.1624, 0.6049], ["Ga", 0.497, 0.496, 0.6089], ["Ga", 0.6614, 0.8321, 0.6071], ["Ga", 0.4983, 0.0014, 0.6044], ["Ga", 0.6611, 0.3295, 0.6039], ["Ga", 0.8298, 0.6663, 0.6053], ["Ga", 0.8296, 0.163, 0.6035], ["N", 0.1638, 0.6647, 0.5915], ["N", 0.3283, 0.9974, 0.5907], ["N", 0.1611, 0.1638, 0.5908], ["N", 0.3317, 0.4959, 0.5921], ["N", 0.4995, 0.8333, 0.5904], ["N", 0.4949, 0.3308, 0.5912], ["N", 0.6624, 0.6648, 0.5927], ["N", 0.8302, 0.9945, 0.5914], ["N", 0.6657, 0.167, 0.5903], ["N", 0.8307, 0.4992, 0.5919], ["N", 0.9983, 0.8292, 0.5917], ["N", 0.997, 0.3307, 0.5901], ["Ga", 0.1666, 0.6674, 0.5491], ["Ga", 0.3324, 0.9995, 0.5491], ["Ga", 0.1659, 0.1659, 0.5489], ["Ga", 0.3339, 0.4991, 0.5495], ["Ga", 0.5009, 0.8338, 0.5488], ["Ga", 0.4989, 0.3333, 0.5493], ["Ga", 0.6656, 0.6665, 0.5499], ["Ga", 0.8328, 0.9984, 0.5493], ["Ga", 0.6664, 0.1666, 0.5485], ["Ga", 0.8329, 0.5002, 0.549], ["Ga", 0.0003, 0.833, 0.5494], ["Ga", 0.9998, 0.3329, 0.5483], ["N", 0.0, 0.5, 0.535], ["N", 0.1667, 0.8333, 0.535], ["N", 0.0, 0.0, 0.535], ["N", 0.1667, 0.3333, 0.535], ["N", 0.3333, 0.6667, 0.535], ["N", 0.3333, 0.1667, 0.535], ["N", 0.5, 0.5, 0.535], ["N", 0.6667, 0.8333, 0.535], ["N", 0.5, 0.0, 0.535], ["N", 0.6667, 0.3333, 0.535], ["N", 0.8333, 0.6667, 0.535], ["N", 0.8333, 0.1667, 0.535], ["Ga", 0.0, 0.5, 0.4928], ["Ga", 0.1667, 0.8333, 0.4928], ["Ga", 0.0, 0.0, 0.4928], ["Ga", 0.1667, 0.3333, 0.4928], ["Ga", 0.3333, 0.6667, 0.4928], ["Ga", 0.3333, 0.1667, 0.4928], ["Ga", 0.5, 0.5, 0.4928], ["Ga", 0.6667, 0.8333, 0.4928], ["Ga", 0.5, 0.0, 0.4928], ["Ga", 0.6667, 0.3333, 0.4928], ["Ga", 0.8333, 0.6667, 0.4928], ["Ga", 0.8333, 0.1667, 0.4928], ["N", 0.1667, 0.6667, 0.479], ["N", 0.3333, 1.0, 0.479], ["N", 0.1667, 0.1667, 0.479], ["N", 0.3333, 0.5, 0.479], ["N", 0.5, 0.8333, 0.479], ["N", 0.5, 0.3333, 0.479], ["N", 0.6667, 0.6667, 0.479], ["N", 0.8333, 1.0, 0.479], ["N", 0.6667, 0.1667, 0.479], ["N", 0.8333, 0.5, 0.479], ["N", 0.0, 0.8333, 0.479], ["N", 1.0, 0.3333, 0.479], ["Ga", 0.1667, 0.6667, 0.4369], ["Ga", 0.3333, 1.0, 0.4369], ["Ga", 0.1667, 0.1667, 0.4369], ["Ga", 0.3333, 0.5, 0.4369], ["Ga", 0.5, 0.8333, 0.4369], ["Ga", 0.5, 0.3333, 0.4369], ["Ga", 0.6667, 0.6667, 0.4369], ["Ga", 0.8333, 1.0, 0.4369], ["Ga", 0.6667, 0.1667, 0.4369], ["Ga", 0.8333, 0.5, 0.4369], ["Ga", 0.0, 0.8333, 0.4369], ["Ga", 1.0, 0.3333, 0.4369], ["N", 0.0, 0.5, 0.4231], ["N", 0.1667, 0.8333, 0.4231], ["N", 0.0, 0.0, 0.4231], ["N", 0.1667, 0.3333, 0.4231], ["N", 0.3333, 0.6667, 0.4231], ["N", 0.3333, 0.1667, 0.4231], ["N", 0.5, 0.5, 0.4231], ["N", 0.6667, 0.8333, 0.4231], ["N", 0.5, 0.0, 0.4231], ["N", 0.6667, 0.3333, 0.4231], ["N", 0.8333, 0.6667, 0.4231], ["N", 0.8333, 0.1667, 0.4231], ["Ga", 0.0, 0.5, 0.3809], ["Ga", 0.1667, 0.8333, 0.3809], ["Ga", 0.0, 0.0, 0.3809], ["Ga", 0.1667, 0.3333, 0.3809], ["Ga", 0.3333, 0.6667, 0.3809], ["Ga", 0.3333, 0.1667, 0.3809], ["Ga", 0.5, 0.5, 0.3809], ["Ga", 0.6667, 0.8333, 0.3809], ["Ga", 0.5, 0.0, 0.3809], ["Ga", 0.6667, 0.3333, 0.3809], ["Ga", 0.8333, 0.6667, 0.3809], ["Ga", 0.8333, 0.1667, 0.3809], ["N", 0.1667, 0.6667, 0.3671], ["N", 0.3333, 1.0, 0.3671], ["N", 0.1667, 0.1667, 0.3671], ["N", 0.3333, 0.5, 0.3671], ["N", 0.5, 0.8333, 0.3671], ["N", 0.5, 0.3333, 0.3671], ["N", 0.6667, 0.6667, 0.3671], ["N", 0.8333, 1.0, 0.3671], ["N", 0.6667, 0.1667, 0.3671], ["N", 0.8333, 0.5, 0.3671], ["N", 0.0, 0.8333, 0.3671], ["N", 1.0, 0.3333, 0.3671], ["H", 0.3333, 1.0, 0.3451], ["H", 0.1667, 0.1667, 0.3451], ["H", 0.3333, 0.5, 0.3451], ["H", 0.5, 0.8333, 0.3451], ["H", 0.6667, 0.6667, 0.3451], ["H", 0.6667, 0.1667, 0.3451], ["H", 0.8333, 0.5, 0.3451], ["H", 0.0, 0.8333, 0.3451], ["H", 1.0, 0.3333, 0.3451], ["Ga", 0.0104, 0.5057, 0.0005], ["Ga", 0.1739, 0.8387, 0.0012], ["Ga", 0.0051, 0.9979, 0.0004], ["Ga", 0.17, 0.3376, 0.9991], ["Ga", 0.3419, 0.6753, 0.0026], ["Ga", 0.3429, 0.1758, 0.9987], ["Ga", 0.5066, 0.5095, 0.0005], ["Ga", 0.6752, 0.8434, 0.9998], ["Ga", 0.5084, 0.0116, 0.9967], ["Ga", 0.6751, 0.3412, 0.0005], ["Ga", 0.84, 0.6701, 0.9984], ["Ga", 0.842, 0.1736, 0.0027], ["N", 0.1738, 0.6726, 0.0148], ["N", 0.3397, 0.0084, 0.013], ["N", 0.172, 0.1697, 0.0121], ["N", 0.3369, 0.5037, 0.0142], ["N", 0.5077, 0.8457, 0.0139], ["N", 0.5072, 0.3417, 0.0137], ["N", 0.6748, 0.6726, 0.0132], ["N", 0.8427, 0.0052, 0.0149], ["N", 0.6738, 0.1739, 0.0138], ["N", 0.8416, 0.506, 0.0137], ["N", 0.0042, 0.8332, 0.0143], ["N", 0.0092, 0.3403, 0.015], ["Ga", 0.1672, 0.6672, 0.0564], ["Ga", 0.3349, 0.0015, 0.0553], ["Ga", 0.1675, 0.167, 0.0552], ["Ga", 0.3334, 0.5, 0.0561], ["Ga", 0.5017, 0.8362, 0.0557], ["Ga", 0.5009, 0.3343, 0.0558], ["Ga", 0.6682, 0.6676, 0.0555], ["Ga", 0.8343, 1.0, 0.0563], ["Ga", 0.6667, 0.1669, 0.0558], ["Ga", 0.8344, 0.501, 0.0557], ["Ga", 0.0, 0.8328, 0.056], ["Ga", 0.0017, 0.3345, 0.0565], ["N", 0.0, 0.5, 0.0698], ["N", 0.1667, 0.8333, 0.0698], ["N", 0.0, 0.0, 0.0698], ["N", 0.1667, 0.3333, 0.0698], ["N", 0.3333, 0.6667, 0.0698], ["N", 0.3333, 0.1667, 0.0698], ["N", 0.5, 0.5, 0.0698], ["N", 0.6667, 0.8333, 0.0698], ["N", 0.5, 0.0, 0.0698], ["N", 0.6667, 0.3333, 0.0698], ["N", 0.8333, 0.6667, 0.0698], ["N", 0.8333, 0.1667, 0.0698], ["Ga", 0.0, 0.5, 0.112], ["Ga", 0.1667, 0.8333, 0.112], ["Ga", 0.0, 0.0, 0.112], ["Ga", 0.1667, 0.3333, 0.112], ["Ga", 0.3333, 0.6667, 0.112], ["Ga", 0.3333, 0.1667, 0.112], ["Ga", 0.5, 0.5, 0.112], ["Ga", 0.6667, 0.8333, 0.112], ["Ga", 0.5, 0.0, 0.112], ["Ga", 0.6667, 0.3333, 0.112], ["Ga", 0.8333, 0.6667, 0.112], ["Ga", 0.8333, 0.1667, 0.112], ["N", 0.1667, 0.6667, 0.1258], ["N", 0.3333, 1.0, 0.1258], ["N", 0.1667, 0.1667, 0.1258], ["N", 0.3333, 0.5, 0.1258], ["N", 0.5, 0.8333, 0.1258], ["N", 0.5, 0.3333, 0.1258], ["N", 0.6667, 0.6667, 0.1258], ["N", 0.8333, 1.0, 0.1258], ["N", 0.6667, 0.1667, 0.1258], ["N", 0.8333, 0.5, 0.1258], ["N", 0.0, 0.8333, 0.1258], ["N", 1.0, 0.3333, 0.1258], ["Ga", 0.1667, 0.6667, 0.168], ["Ga", 0.3333, 1.0, 0.168], ["Ga", 0.1667, 0.1667, 0.168], ["Ga", 0.3333, 0.5, 0.168], ["Ga", 0.5, 0.8333, 0.168], ["Ga", 0.5, 0.3333, 0.168], ["Ga", 0.6667, 0.6667, 0.168], ["Ga", 0.8333, 1.0, 0.168], ["Ga", 0.6667, 0.1667, 0.168], ["Ga", 0.8333, 0.5, 0.168], ["Ga", 0.0, 0.8333, 0.168], ["Ga", 1.0, 0.3333, 0.168], ["N", 0.0, 0.5, 0.1818], ["N", 0.1667, 0.8333, 0.1818], ["N", 0.0, 0.0, 0.1818], ["N", 0.1667, 0.3333, 0.1818], ["N", 0.3333, 0.6667, 0.1818], ["N", 0.3333, 0.1667, 0.1818], ["N", 0.5, 0.5, 0.1818], ["N", 0.6667, 0.8333, 0.1818], ["N", 0.5, 0.0, 0.1818], ["N", 0.6667, 0.3333, 0.1818], ["N", 0.8333, 0.6667, 0.1818], ["N", 0.8333, 0.1667, 0.1818], ["Ga", 0.0, 0.5, 0.2239], ["Ga", 0.1667, 0.8333, 0.2239], ["Ga", 0.0, 0.0, 0.2239], ["Ga", 0.1667, 0.3333, 0.2239], ["Ga", 0.3333, 0.6667, 0.2239], ["Ga", 0.3333, 0.1667, 0.2239], ["Ga", 0.5, 0.5, 0.2239], ["Ga", 0.6667, 0.8333, 0.2239], ["Ga", 0.5, 0.0, 0.2239], ["Ga", 0.6667, 0.3333, 0.2239], ["Ga", 0.8333, 0.6667, 0.2239], ["Ga", 0.8333, 0.1667, 0.2239], ["N", 0.1667, 0.6667, 0.2377], ["N", 0.3333, 1.0, 0.2377], ["N", 0.1667, 0.1667, 0.2377], ["N", 0.3333, 0.5, 0.2377], ["N", 0.5, 0.8333, 0.2377], ["N", 0.5, 0.3333, 0.2377], ["N", 0.6667, 0.6667, 0.2377], ["N", 0.8333, 1.0, 0.2377], ["N", 0.6667, 0.1667, 0.2377], ["N", 0.8333, 0.5, 0.2377], ["N", 0.0, 0.8333, 0.2377], ["N", 1.0, 0.3333, 0.2377], ["H", 0.3333, 1.0, 0.2597], ["H", 0.1667, 0.1667, 0.2597], ["H", 0.3333, 0.5, 0.2597], ["H", 0.5, 0.8333, 0.2597], ["H", 0.6667, 0.6667, 0.2597], ["H", 0.6667, 0.1667, 0.2597], ["H", 0.8333, 0.5, 0.2597], ["H", 0.0, 0.8333, 0.2597], ["H", 1.0, 0.3333, 0.2597], ["O", 0.7356, 0.6213, 0.7598], ["O", 0.2842, 0.3915, 0.8514], ["N", 0.5117, 0.488, 0.6497], ["O", 0.895, 0.1027, 0.8581], ["Al", 0.3476, 0.3679, 0.9458], ["O", 0.0366, 0.6098, 0.797], ["O", 0.1609, 0.8252, 0.9615], ["N", 0.322, 0.0264, 0.8633], ["N", 0.8237, 0.8466, 0.6975], ["O", 0.2724, 0.8243, 0.7503], ["O", 0.8797, 0.1718, 0.9642], ["Zr", 0.4043, 0.2435, 0.7299], ["Al", 0.1603, 0.8463, 0.8888], ["O", 0.3556, 0.375, 0.9077], ["Al", 0.1671, 0.9006, 0.7347], ["N", 0.992, 0.9854, 0.6474], ["Al", 0.104, 0.5674, 0.8712], ["Zr", 0.8251, 0.484, 0.6689], ["O", 0.9162, 0.7354, 0.811], ["Al", 0.5288, 0.2172, 0.9434], ["O", 0.6092, 0.303, 0.7463], ["Al", 0.8372, 0.9998, 0.66], ["N", 0.9631, 0.4143, 0.852], ["O", 0.4019, 0.6805, 0.7499], ["Al", 0.8542, 0.4956, 0.9442], ["O", 0.4681, 0.2113, 0.6921], ["O", 0.045, 0.3761, 0.7995], ["O", 0.1528, 0.4545, 0.7481], ["O", 0.6671, 0.1385, 0.8625], ["N", 0.367, 0.8234, 0.6925], ["N", 0.4294, 0.4277, 0.7496], ["O", 0.7799, 0.8703, 0.8178], ["O", 0.8419, 0.156, 0.6431], ["O", 0.9325, 0.0411, 0.7592], ["O", 0.9747, 0.9517, 0.9604], ["O", 0.0407, 0.6987, 0.9146], ["N", 0.6548, 0.8413, 0.6501], ["Al", 0.5202, 0.7072, 0.9478], ["Zr", 0.0771, 0.2663, 0.8403], ["Zr", 0.9983, 0.338, 0.933], ["N", 0.4466, 0.2867, 0.8335], ["Zr", 0.3069, 0.482, 0.7161], ["O", 0.8733, 0.251, 0.7505], ["O", 0.7794, 0.1265, 0.7983], ["Al", 0.6301, 0.3969, 0.8204], ["N", 0.1874, 0.9544, 0.8069], ["O", 0.8897, 0.5225, 0.7484], ["O", 0.0211, 0.8279, 0.7582], ["Zr", 0.9702, 0.0074, 0.8877], ["Zr", 0.3569, 0.5471, 0.8872], ["O", 0.1263, 0.3087, 0.645], ["O", 0.4844, 0.5316, 0.9602], ["O", 0.0975, 0.7263, 0.8582], ["O", 0.1607, 0.9669, 0.7007], ["Zr", 0.2309, 0.594, 0.7798], ["Zr", 0.6632, 0.1579, 0.7645], ["Al", 0.3572, 0.0926, 0.8243], ["Al", 0.4915, 0.3161, 0.6589], ["Al", 0.8459, 0.0049, 0.9503], ["Al", 0.9112, 0.6574, 0.7734], ["Zr", 0.3464, 0.0027, 0.6679], ["N", 0.0178, 0.5008, 0.9597], ["O", 0.9201, 0.0992, 0.9174], ["O", 0.2685, 0.2844, 0.7049], ["Al", 0.9325, 0.4352, 0.8133], ["N", 0.9996, 0.6357, 0.694], ["N", 0.319, 0.1671, 0.6463], ["O", 0.5115, 0.0676, 0.9595], ["Al", 0.4849, 0.84, 0.6587], ["O", 0.9894, 0.4715, 0.6445], ["N", 0.1598, 0.5116, 0.9061], ["O", 0.3436, 0.6819, 0.6431], ["N", 0.0586, 0.1508, 0.8066], ["Al", 0.3912, 0.7312, 0.8295], ["Al", 0.7191, 0.4845, 0.7359], ["Al", 0.1069, 0.7693, 0.8205], ["O", 0.2924, 0.7828, 0.8066], ["O", 0.3099, 0.8477, 0.9054], ["Zr", 0.7421, 0.6913, 0.8427], ["O", 0.8328, 0.8114, 0.8753], ["Zr", 0.1485, 0.1702, 0.6683], ["O", 0.6935, 0.5056, 0.6993], ["O", 0.5264, 0.8772, 0.846], ["N", 0.1625, 0.8292, 0.6488], ["O", 0.0878, 0.9376, 0.9088], ["Zr", 0.6385, 0.6606, 0.6742], ["O", 0.4741, 0.0751, 0.7969], ["N", 0.6794, 0.8555, 0.9596], ["O", 0.4813, 0.6969, 0.9116], ["O", 0.654, 0.3385, 0.6445], ["O", 0.5968, 0.5321, 0.8073], ["N", 0.6067, 0.987, 0.7403], ["Zr", 0.9853, 0.4375, 0.722], ["Zr", 0.3604, 0.2339, 0.876], ["Zr", 0.722, 0.0138, 0.834], ["N", 0.5094, 0.2073, 0.903], ["Zr", 0.5379, 0.6027, 0.7682], ["O", 0.3838, 0.2364, 0.9589], ["Al", 0.9564, 0.2011, 0.7795], ["O", 0.7546, 0.367, 0.8037], ["N", 0.9459, 0.1409, 0.6908], ["Al", 0.0179, 0.821, 0.9419], ["Zr", 0.9917, 0.9521, 0.7933], ["O", 0.2984, 0.061, 0.752], ["N", 0.4911, 0.9971, 0.6444], ["O", 0.4961, 0.6332, 0.7033], ["O", 0.3594, 0.6958, 0.9624], ["Al", 0.4323, 0.4742, 0.828], ["Al", 0.9717, 0.3027, 0.6651], ["Zr", 0.2, 0.6804, 0.9362], ["Zr", 0.1788, 0.6585, 0.6706], ["N", 0.142, 0.4721, 0.6925], ["Al", 0.4311, 0.838, 0.7295], ["O", 0.6833, 0.3665, 0.9599], ["O", 0.8674, 0.6591, 0.9576], ["Zr", 0.4749, 0.0217, 0.8852], ["O", 0.83, 0.6613, 0.6478], ["N", 0.846, 0.377, 0.9138], ["O", 0.5348, 0.6032, 0.8559], ["O", 0.728, 0.4913, 0.8527], ["N", 0.3865, 0.5905, 0.8042], ["O", 0.2761, 0.6311, 0.8568], ["Al", 0.3152, 0.9413, 0.7812], ["O", 0.1451, 0.1491, 0.8687], ["Zr", 0.8236, 0.0035, 0.7213], ["Zr", 0.988, 0.8202, 0.6751], ["Zr", 0.7702, 0.3448, 0.8746], ["O", 0.85, 0.3337, 0.6903], ["O", 0.1838, 0.3414, 0.9583]]}, "structure_after_r2scan": {"lattice_angstrom": [[9.567, 5.524, 0.0], [-9.567, 5.524, 0.0], [0.0, 0.0, 46.391]], "sites_fractional": [["Ga", 0.9944, 0.4921, 0.6034], ["Ga", 0.1629, 0.829, 0.6073], ["Ga", 0.9954, 0.9927, 0.6059], ["Ga", 0.1587, 0.3274, 0.6039], ["Ga", 0.3302, 0.6627, 0.603], ["Ga", 0.3236, 0.1595, 0.6048], ["Ga", 0.4949, 0.4931, 0.6084], ["Ga", 0.6579, 0.8291, 0.6069], ["Ga", 0.4954, 0.9982, 0.6045], ["Ga", 0.6581, 0.3265, 0.6037], ["Ga", 0.8277, 0.6636, 0.6051], ["Ga", 0.8274, 0.1598, 0.6036], ["N", 0.1606, 0.6615, 0.5914], ["N", 0.3259, 0.9946, 0.5907], ["N", 0.1585, 0.1611, 0.5907], ["N", 0.3292, 0.4935, 0.5919], ["N", 0.4965, 0.8305, 0.5902], ["N", 0.4926, 0.328, 0.591], ["N", 0.6606, 0.6626, 0.5926], ["N", 0.8276, 0.9917, 0.5914], ["N", 0.6635, 0.1641, 0.5905], ["N", 0.8277, 0.4964, 0.5918], ["N", 0.9958, 0.8269, 0.5916], ["N", 0.9942, 0.3277, 0.5899], ["Ga", 0.1662, 0.6672, 0.5491], ["Ga", 0.3321, 0.9993, 0.5491], ["Ga", 0.1656, 0.1657, 0.5489], ["Ga", 0.3336, 0.4989, 0.5494], ["Ga", 0.5006, 0.8337, 0.5488], ["Ga", 0.4985, 0.333, 0.5492], ["Ga", 0.6654, 0.6664, 0.5499], ["Ga", 0.8326, 0.9982, 0.5493], ["Ga", 0.6661, 0.1662, 0.5486], ["Ga", 0.8325, 0.5, 0.549], ["Ga", 0.0001, 0.8328, 0.5494], ["Ga", 0.9995, 0.3325, 0.5483], ["N", 0.0, 0.5, 0.535], ["N", 0.1667, 0.8333, 0.535], ["N", 0.0, 0.0, 0.535], ["N", 0.1667, 0.3333, 0.535], ["N", 0.3333, 0.6667, 0.535], ["N", 0.3333, 0.1667, 0.535], ["N", 0.5, 0.5, 0.535], ["N", 0.6667, 0.8333, 0.535], ["N", 0.5, 0.0, 0.535], ["N", 0.6667, 0.3333, 0.535], ["N", 0.8333, 0.6667, 0.535], ["N", 0.8333, 0.1667, 0.535], ["Ga", 0.0, 0.5, 0.4928], ["Ga", 0.1667, 0.8333, 0.4928], ["Ga", 0.0, 0.0, 0.4928], ["Ga", 0.1667, 0.3333, 0.4928], ["Ga", 0.3333, 0.6667, 0.4928], ["Ga", 0.3333, 0.1667, 0.4928], ["Ga", 0.5, 0.5, 0.4928], ["Ga", 0.6667, 0.8333, 0.4928], ["Ga", 0.5, 0.0, 0.4928], ["Ga", 0.6667, 0.3333, 0.4928], ["Ga", 0.8333, 0.6667, 0.4928], ["Ga", 0.8333, 0.1667, 0.4928], ["N", 0.1667, 0.6667, 0.479], ["N", 0.3333, 1.0, 0.479], ["N", 0.1667, 0.1667, 0.479], ["N", 0.3333, 0.5, 0.479], ["N", 0.5, 0.8333, 0.479], ["N", 0.5, 0.3333, 0.479], ["N", 0.6667, 0.6667, 0.479], ["N", 0.8333, 1.0, 0.479], ["N", 0.6667, 0.1667, 0.479], ["N", 0.8333, 0.5, 0.479], ["N", 0.0, 0.8333, 0.479], ["N", 1.0, 0.3333, 0.479], ["Ga", 0.1667, 0.6667, 0.4369], ["Ga", 0.3333, 1.0, 0.4369], ["Ga", 0.1667, 0.1667, 0.4369], ["Ga", 0.3333, 0.5, 0.4369], ["Ga", 0.5, 0.8333, 0.4369], ["Ga", 0.5, 0.3333, 0.4369], ["Ga", 0.6667, 0.6667, 0.4369], ["Ga", 0.8333, 1.0, 0.4369], ["Ga", 0.6667, 0.1667, 0.4369], ["Ga", 0.8333, 0.5, 0.4369], ["Ga", 0.0, 0.8333, 0.4369], ["Ga", 1.0, 0.3333, 0.4369], ["N", 0.0, 0.5, 0.4231], ["N", 0.1667, 0.8333, 0.4231], ["N", 0.0, 0.0, 0.4231], ["N", 0.1667, 0.3333, 0.4231], ["N", 0.3333, 0.6667, 0.4231], ["N", 0.3333, 0.1667, 0.4231], ["N", 0.5, 0.5, 0.4231], ["N", 0.6667, 0.8333, 0.4231], ["N", 0.5, 0.0, 0.4231], ["N", 0.6667, 0.3333, 0.4231], ["N", 0.8333, 0.6667, 0.4231], ["N", 0.8333, 0.1667, 0.4231], ["Ga", 0.0, 0.5, 0.3809], ["Ga", 0.1667, 0.8333, 0.3809], ["Ga", 0.0, 0.0, 0.3809], ["Ga", 0.1667, 0.3333, 0.3809], ["Ga", 0.3333, 0.6667, 0.3809], ["Ga", 0.3333, 0.1667, 0.3809], ["Ga", 0.5, 0.5, 0.3809], ["Ga", 0.6667, 0.8333, 0.3809], ["Ga", 0.5, 0.0, 0.3809], ["Ga", 0.6667, 0.3333, 0.3809], ["Ga", 0.8333, 0.6667, 0.3809], ["Ga", 0.8333, 0.1667, 0.3809], ["N", 0.1667, 0.6667, 0.3671], ["N", 0.3333, 1.0, 0.3671], ["N", 0.1667, 0.1667, 0.3671], ["N", 0.3333, 0.5, 0.3671], ["N", 0.5, 0.8333, 0.3671], ["N", 0.5, 0.3333, 0.3671], ["N", 0.6667, 0.6667, 0.3671], ["N", 0.8333, 1.0, 0.3671], ["N", 0.6667, 0.1667, 0.3671], ["N", 0.8333, 0.5, 0.3671], ["N", 0.0, 0.8333, 0.3671], ["N", 1.0, 0.3333, 0.3671], ["H", 0.3333, 1.0, 0.3451], ["H", 0.1667, 0.1667, 0.3451], ["H", 0.3333, 0.5, 0.3451], ["H", 0.5, 0.8333, 0.3451], ["H", 0.6667, 0.6667, 0.3451], ["H", 0.6667, 0.1667, 0.3451], ["H", 0.8333, 0.5, 0.3451], ["H", 0.0, 0.8333, 0.3451], ["H", 1.0, 0.3333, 0.3451], ["Ga", 0.0086, 0.5044, 0.0002], ["Ga", 0.1728, 0.8381, 0.001], ["Ga", 0.0038, 0.9971, 0.0002], ["Ga", 0.1688, 0.337, 0.9991], ["Ga", 0.3407, 0.6748, 0.0022], ["Ga", 0.3415, 0.1753, 0.9988], ["Ga", 0.5054, 0.5089, 0.0002], ["Ga", 0.6731, 0.8423, 0.9992], ["Ga", 0.5071, 0.0114, 0.9963], ["Ga", 0.6738, 0.3411, 0.0002], ["Ga", 0.8388, 0.6693, 0.9983], ["Ga", 0.8408, 0.1729, 0.0027], ["N", 0.1728, 0.672, 0.0144], ["N", 0.3388, 0.0081, 0.0127], ["N", 0.1708, 0.169, 0.012], ["N", 0.3361, 0.5034, 0.014], ["N", 0.5065, 0.8451, 0.0136], ["N", 0.5062, 0.3414, 0.0135], ["N", 0.6737, 0.6721, 0.0129], ["N", 0.8413, 0.0041, 0.0146], ["N", 0.6727, 0.1737, 0.0135], ["N", 0.8404, 0.5054, 0.0136], ["N", 0.0032, 0.8328, 0.0141], ["N", 0.0082, 0.3396, 0.0149], ["Ga", 0.1672, 0.6671, 0.0563], ["Ga", 0.3348, 0.0014, 0.0553], ["Ga", 0.1672, 0.1669, 0.0552], ["Ga", 0.3333, 0.5, 0.056], ["Ga", 0.5015, 0.8362, 0.0556], ["Ga", 0.5009, 0.3345, 0.0558], ["Ga", 0.6681, 0.6675, 0.0554], ["Ga", 0.8341, 0.9998, 0.0562], ["Ga", 0.6665, 0.167, 0.0557], ["Ga", 0.8342, 0.5009, 0.0557], ["Ga", 0.9998, 0.8327, 0.056], ["Ga", 0.0016, 0.3346, 0.0564], ["N", 0.0, 0.5, 0.0698], ["N", 0.1667, 0.8333, 0.0698], ["N", 0.0, 0.0, 0.0698], ["N", 0.1667, 0.3333, 0.0698], ["N", 0.3333, 0.6667, 0.0698], ["N", 0.3333, 0.1667, 0.0698], ["N", 0.5, 0.5, 0.0698], ["N", 0.6667, 0.8333, 0.0698], ["N", 0.5, 0.0, 0.0698], ["N", 0.6667, 0.3333, 0.0698], ["N", 0.8333, 0.6667, 0.0698], ["N", 0.8333, 0.1667, 0.0698], ["Ga", 0.0, 0.5, 0.112], ["Ga", 0.1667, 0.8333, 0.112], ["Ga", 0.0, 0.0, 0.112], ["Ga", 0.1667, 0.3333, 0.112], ["Ga", 0.3333, 0.6667, 0.112], ["Ga", 0.3333, 0.1667, 0.112], ["Ga", 0.5, 0.5, 0.112], ["Ga", 0.6667, 0.8333, 0.112], ["Ga", 0.5, 0.0, 0.112], ["Ga", 0.6667, 0.3333, 0.112], ["Ga", 0.8333, 0.6667, 0.112], ["Ga", 0.8333, 0.1667, 0.112], ["N", 0.1667, 0.6667, 0.1258], ["N", 0.3333, 1.0, 0.1258], ["N", 0.1667, 0.1667, 0.1258], ["N", 0.3333, 0.5, 0.1258], ["N", 0.5, 0.8333, 0.1258], ["N", 0.5, 0.3333, 0.1258], ["N", 0.6667, 0.6667, 0.1258], ["N", 0.8333, 1.0, 0.1258], ["N", 0.6667, 0.1667, 0.1258], ["N", 0.8333, 0.5, 0.1258], ["N", 0.0, 0.8333, 0.1258], ["N", 1.0, 0.3333, 0.1258], ["Ga", 0.1667, 0.6667, 0.168], ["Ga", 0.3333, 1.0, 0.168], ["Ga", 0.1667, 0.1667, 0.168], ["Ga", 0.3333, 0.5, 0.168], ["Ga", 0.5, 0.8333, 0.168], ["Ga", 0.5, 0.3333, 0.168], ["Ga", 0.6667, 0.6667, 0.168], ["Ga", 0.8333, 1.0, 0.168], ["Ga", 0.6667, 0.1667, 0.168], ["Ga", 0.8333, 0.5, 0.168], ["Ga", 0.0, 0.8333, 0.168], ["Ga", 1.0, 0.3333, 0.168], ["N", 0.0, 0.5, 0.1818], ["N", 0.1667, 0.8333, 0.1818], ["N", 0.0, 0.0, 0.1818], ["N", 0.1667, 0.3333, 0.1818], ["N", 0.3333, 0.6667, 0.1818], ["N", 0.3333, 0.1667, 0.1818], ["N", 0.5, 0.5, 0.1818], ["N", 0.6667, 0.8333, 0.1818], ["N", 0.5, 0.0, 0.1818], ["N", 0.6667, 0.3333, 0.1818], ["N", 0.8333, 0.6667, 0.1818], ["N", 0.8333, 0.1667, 0.1818], ["Ga", 0.0, 0.5, 0.2239], ["Ga", 0.1667, 0.8333, 0.2239], ["Ga", 0.0, 0.0, 0.2239], ["Ga", 0.1667, 0.3333, 0.2239], ["Ga", 0.3333, 0.6667, 0.2239], ["Ga", 0.3333, 0.1667, 0.2239], ["Ga", 0.5, 0.5, 0.2239], ["Ga", 0.6667, 0.8333, 0.2239], ["Ga", 0.5, 0.0, 0.2239], ["Ga", 0.6667, 0.3333, 0.2239], ["Ga", 0.8333, 0.6667, 0.2239], ["Ga", 0.8333, 0.1667, 0.2239], ["N", 0.1667, 0.6667, 0.2377], ["N", 0.3333, 1.0, 0.2377], ["N", 0.1667, 0.1667, 0.2377], ["N", 0.3333, 0.5, 0.2377], ["N", 0.5, 0.8333, 0.2377], ["N", 0.5, 0.3333, 0.2377], ["N", 0.6667, 0.6667, 0.2377], ["N", 0.8333, 1.0, 0.2377], ["N", 0.6667, 0.1667, 0.2377], ["N", 0.8333, 0.5, 0.2377], ["N", 0.0, 0.8333, 0.2377], ["N", 1.0, 0.3333, 0.2377], ["H", 0.3333, 1.0, 0.2597], ["H", 0.1667, 0.1667, 0.2597], ["H", 0.3333, 0.5, 0.2597], ["H", 0.5, 0.8333, 0.2597], ["H", 0.6667, 0.6667, 0.2597], ["H", 0.6667, 0.1667, 0.2597], ["H", 0.8333, 0.5, 0.2597], ["H", 0.0, 0.8333, 0.2597], ["H", 1.0, 0.3333, 0.2597], ["O", 0.7258, 0.6134, 0.7595], ["O", 0.2779, 0.3822, 0.8516], ["N", 0.5074, 0.483, 0.6491], ["O", 0.8886, 0.096, 0.858], ["Al", 0.3439, 0.3652, 0.9457], ["O", 0.0277, 0.6006, 0.7967], ["O", 0.158, 0.8229, 0.9613], ["N", 0.3158, 0.0191, 0.8635], ["N", 0.815, 0.8456, 0.6966], ["O", 0.2638, 0.8144, 0.7502], ["O", 0.8764, 0.1702, 0.9641], ["Zr", 0.3929, 0.2336, 0.7302], ["Al", 0.1555, 0.8406, 0.8886], ["O", 0.3493, 0.3693, 0.9077], ["Al", 0.1591, 0.8906, 0.7349], ["N", 0.9878, 0.9797, 0.6474], ["Al", 0.097, 0.5589, 0.8711], ["Zr", 0.8175, 0.4768, 0.6686], ["O", 0.908, 0.7263, 0.8108], ["Al", 0.5252, 0.2152, 0.9433], ["O", 0.599, 0.2944, 0.7456], ["Al", 0.8312, 0.9915, 0.6605], ["N", 0.9564, 0.4049, 0.8517], ["O", 0.3943, 0.671, 0.7496], ["Al", 0.8514, 0.4945, 0.9437], ["O", 0.4598, 0.2063, 0.6922], ["O", 0.0344, 0.365, 0.7989], ["O", 0.1433, 0.4506, 0.7474], ["O", 0.6589, 0.1292, 0.8628], ["N", 0.3605, 0.8164, 0.6921], ["N", 0.4211, 0.4199, 0.7492], ["O", 0.7708, 0.8605, 0.8173], ["O", 0.8385, 0.1492, 0.643], ["O", 0.9253, 0.0319, 0.759], ["O", 0.9728, 0.9509, 0.96], ["O", 0.0355, 0.6942, 0.9147], ["N", 0.6485, 0.8349, 0.6496], ["Al", 0.5167, 0.7039, 0.9473], ["Zr", 0.0697, 0.2596, 0.8399], ["Zr", 0.9943, 0.3348, 0.9329], ["N", 0.4378, 0.2774, 0.8332], ["Zr", 0.2968, 0.4747, 0.716], ["O", 0.8637, 0.2403, 0.7498], ["O", 0.7691, 0.1153, 0.7976], ["Al", 0.6218, 0.387, 0.8205], ["N", 0.18, 0.9448, 0.8072], ["O", 0.8788, 0.5137, 0.7481], ["O", 0.0123, 0.8184, 0.7579], ["Zr", 0.9643, 0.002, 0.8876], ["Zr", 0.353, 0.5415, 0.8869], ["O", 0.122, 0.3034, 0.6442], ["O", 0.4812, 0.529, 0.9598], ["O", 0.0916, 0.7188, 0.8582], ["O", 0.1542, 0.9545, 0.7007], ["Zr", 0.2218, 0.5851, 0.7797], ["Zr", 0.6547, 0.1505, 0.7641], ["Al", 0.3501, 0.0835, 0.8244], ["Al", 0.4855, 0.3111, 0.6591], ["Al", 0.8432, 0.0038, 0.9503], ["Al", 0.9011, 0.6483, 0.7731], ["Zr", 0.3417, 0.9975, 0.6681], ["N", 0.0127, 0.4973, 0.9592], ["O", 0.9136, 0.0959, 0.9171], ["O", 0.2606, 0.2776, 0.7048], ["Al", 0.9238, 0.4261, 0.813], ["N", 0.9929, 0.6259, 0.6937], ["N", 0.3137, 0.1614, 0.6461], ["O", 0.5094, 0.0652, 0.9589], ["Al", 0.4782, 0.8329, 0.6588], ["O", 0.9807, 0.4643, 0.644], ["N", 0.1553, 0.5071, 0.906], ["O", 0.3362, 0.677, 0.6427], ["N", 0.048, 0.141, 0.8063], ["Al", 0.3833, 0.7199, 0.8292], ["Al", 0.7082, 0.4761, 0.7359], ["Al", 0.0985, 0.7594, 0.8204], ["O", 0.2843, 0.7729, 0.8064], ["O", 0.3041, 0.8398, 0.9052], ["Zr", 0.7351, 0.6833, 0.8422], ["O", 0.8326, 0.8066, 0.874], ["Zr", 0.1429, 0.1665, 0.6681], ["O", 0.686, 0.5001, 0.699], ["O", 0.5215, 0.866, 0.8447], ["N", 0.1561, 0.8244, 0.6488], ["O", 0.084, 0.9329, 0.9084], ["Zr", 0.6299, 0.6531, 0.6742], ["O", 0.466, 0.0662, 0.7966], ["N", 0.6757, 0.8541, 0.9589], ["O", 0.4812, 0.692, 0.9108], ["O", 0.6469, 0.3315, 0.6443], ["O", 0.5891, 0.5222, 0.8074], ["N", 0.5988, 0.9807, 0.7396], ["Zr", 0.9762, 0.4318, 0.7214], ["Zr", 0.353, 0.2272, 0.8757], ["Zr", 0.7152, 0.0046, 0.8336], ["N", 0.506, 0.2057, 0.9027], ["Zr", 0.5286, 0.5942, 0.7683], ["O", 0.38, 0.2338, 0.9587], ["Al", 0.945, 0.19, 0.7793], ["O", 0.7461, 0.3581, 0.8034], ["N", 0.9427, 0.1375, 0.6904], ["Al", 0.015, 0.8185, 0.9418], ["Zr", 0.9851, 0.9436, 0.7931], ["O", 0.2889, 0.0506, 0.7522], ["N", 0.4834, 0.9895, 0.6443], ["O", 0.4835, 0.6245, 0.702], ["O", 0.356, 0.6924, 0.9619], ["Al", 0.4252, 0.4651, 0.8279], ["Al", 0.9668, 0.298, 0.6651], ["Zr", 0.1947, 0.676, 0.9362], ["Zr", 0.1731, 0.6529, 0.6709], ["N", 0.1327, 0.4621, 0.6915], ["Al", 0.4232, 0.8292, 0.7294], ["O", 0.6804, 0.3647, 0.9594], ["O", 0.8646, 0.6577, 0.9574], ["Zr", 0.4694, 0.0182, 0.8862], ["O", 0.8264, 0.6558, 0.6475], ["N", 0.8441, 0.3759, 0.9133], ["O", 0.5274, 0.5952, 0.8556], ["O", 0.7208, 0.4815, 0.8525], ["N", 0.3763, 0.578, 0.804], ["O", 0.2681, 0.6211, 0.8564], ["Al", 0.3071, 0.9311, 0.7814], ["O", 0.1374, 0.1402, 0.8681], ["Zr", 0.8179, 0.0019, 0.7211], ["Zr", 0.9827, 0.8145, 0.6747], ["Zr", 0.763, 0.337, 0.8746], ["O", 0.8415, 0.3268, 0.6899], ["O", 0.1809, 0.34, 0.9582]]}, "definitions": "The barrier for holes is the channel's valence edge less the insulator's, and that for electrons is the insulator's conduction edge less the channel's. By our own rule, the glass's valence edge passes over one filled level for every 20 anions, which in oxides usually puts it 0.2 to 0.7 eV under the highest, and with nitrogen can put it further. Its conduction edge passes over up to as many empty levels that are spread over fewer than ten atoms.", "run_times": ["r²SCAN and HSE06 on the channel's crystal (4 atoms): 11 s on 16 vCPUs (Intel Xeon).", "melt, quench and vibrations of the glass with PET-MAD, 6 runs (111 atoms): 904 to 1,406 s each on 4 vCPUs (Intel Xeon).", "r²SCAN relaxation of the glass in the DFT code, 6 runs (111 atoms): 122 to 848 s each on 16 vCPUs (AMD EPYC, Intel Xeon).", "levels of the glass in the DFT code, once with HSE06 and twice with dielectric-dependent PBE0, 6 runs (111 atoms): 263 to 396 s each on 16 vCPUs (AMD EPYC, Intel Xeon).", "melt and quench of the insulator on the channel with PET-MAD, 10 runs (297 atoms): 745 to 3,485 s each on 16 vCPUs (AMD EPYC, Intel Xeon).", "r²SCAN relaxation of the stack in the DFT code, 10 runs (387 atoms): 355 to 824 s each on 16 vCPUs (AMD EPYC, Intel Xeon)."]}